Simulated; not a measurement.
{"formula": "FePt2", "space_group": "P6_3/mmc", "property": "a calculation that gave no result", "of": {"calculation": "magnetocrystalline anisotropy", "settings": {"functional": "r2SCAN", "self-consistent": false}}, "method": {"name": "magnetocrystalline anisotropy, for the crystal as relaxed in r²SCAN", "program": "dft"}, "notes": ["The remaining notes are on the crystal's structure and ground state.", "r²SCAN puts the magnetic metals Cr, Fe and Co too low in energy beside many of their compounds, so one that has been made can seem unstable, most of all where that element is among its competing phases.", "r²SCAN can give a metal moments that are too large, or that the real one lacks, and can choose the wrong order."], "caution": "The crystal's structure or ground state is in some doubt; see the notes after the results.", "structure": {"cell": {"a": 4.35, "c": 5.357}, "sites": [["Fe", "2c", "1/3", "2/3", 0.25], ["Pt", "2a", 0, 0, 0], ["Pt", "2d", "1/3", "2/3", 0.75]], "relaxed_in": "r²SCAN", "starting_structure": "a calculated one from the Alexandria database"}, "ground_state": {"method": "r²SCAN", "program": "dft", "energy_above_hull_meV_per_atom": 67, "magnetic_order": "ferromagnetic"}, "notes_on_the_results": {"notes": ["The anisotropy is not settled, since the finest k-mesh gives K = 0.25 MJ/m³, but only to within about 1.13. Spin–orbit coupling is added to the collinear state by second variation. In r²SCAN the spin moments within atomic spheres are Fe 3.37, Pt1 0.35, Pt2 0.41 μB. The net spin moment gives μ₀M = 1.07 T. The magnetic atoms are taken to be those of Fe. The finest k-mesh has 15,309 points, with 60 empty bands and a smearing of 0.1 eV.", "The remaining notes are on the crystal's structure and ground state.", "Another structure of this formula, one from Alexandria in space group I4/mmm, lies 64 meV per atom below the crystal."]}, "run_times": {"this_calculation": ["r²SCAN single point with force-theorem magnetic anisotropy (6 atoms, 567 k-points, spin-polarised): 54 s on 4 vCPUs (Intel Xeon).", "r²SCAN single point with force-theorem magnetic anisotropy, 2 runs (6 atoms, 567 k-points, spin-polarised): 22 s (4,536-point k-mesh for the non-self-consistent bands) and 83 s (15,309-point k-mesh for the non-self-consistent bands) on 16 vCPUs.", "pymatgen, Ewald sums of magnetic dipoles: 2 s on 4 vCPUs (Intel Xeon).", "Together these used 32 vCPU-minutes."]}}